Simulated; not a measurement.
{"formula": "TlSr3NiO6", "space_group": "C2/c", "property": "band gap", "method": {"name": "HSE06, without phonons or spin–orbit coupling, but for the values that name the coupling", "program": "dft", "known_error": "In our tests on 44 magnetic insulators of 3d metals, HSE06 missed the measured gap, mostly an edge of absorption, by 0.7 eV on average, and was usually too wide."}, "notes": ["The least direct gap is taken within one spin.", "HSE06's band edges were sought on its k-mesh, at points where the ground state's bands lie at or near their edges, and where its own levels pointed to a narrower gap. So a place that symmetry doesn't fix is usually taken from those bands, and is only rough.", "That is with the moments along c, and is only an estimate, since a magnet's band edges may be other states in the two methods.", "Coordinates of k are in the reciprocal axes of the conventional cell.", "The remaining notes are on the crystal's structure and ground state.", "r²SCAN+U can choose the wrong magnetic order, or give one to a crystal that really has none."], "caution": "The crystal's structure or ground state is in some doubt; see the notes after the results.", "values": {"band_gap_eV": 2.36, "gap_type": "indirect", "valence_top_at": "near k = (0.89, 0, −0.47)", "conduction_bottom_at": "Γ", "least_direct_gap_eV": 2.53, "least_direct_gap_at": "near k = (0.22, 0, −0.47)", "band_gap_with_spin_orbit_eV": 2.36, "sizes_of_the_largest_moments_within_atomic_spheres_μB": {"Ni": 0.91}}, "structure": {"cell": {"a": 9.212, "b": 9.59, "c": 6.923, "beta": 90.88}, "sites": [["Tl", "4e", 0, 0.7441, 0.25], ["Sr", "4e", 0, 0.1185, 0.25], ["Sr", "8f", 0.185, 0.4332, 0.3799], ["Ni", "4c", 0.25, 0.25, 0], ["O", "8f", 0.073, 0.348, 0.0546], ["O", "8f", 0.1315, 0.0901, 0.9203], ["O", "8f", 0.2271, 0.3224, 0.7059]], "relaxed_in": "r²SCAN+U (U = 2.4 eV on Ni)", "starting_structure": "a guess, made by putting other elements into another crystal's structure, and relaxing or resizing it with learned potentials"}, "ground_state": {"method": "r²SCAN+U", "program": "dft", "energy_above_hull_meV_per_atom": 0, "band_gap_eV": 0.92, "band_gap_with_spin_orbit_eV": 0.92, "magnetic_order": "ferromagnetic", "kind_of_order_is_decided_in_this_method": false}, "notes_on_the_results": {"notes": ["Both edges belong to the majority spin.", "Spin–orbit coupling doesn't change the gap in r²SCAN+U on this structure, and so is taken not to change HSE06's.", "The remaining notes are on the crystal's structure and ground state.", "The magnetic order is undecided, since the lowest states are too close to rank with confidence.", "The gap depends on the order: in r²SCAN+U and on the same k-points, another state, with opposed spins and no net moment, has a gap that is 0.08 eV wider."]}, "run_times": {"this_property": ["HSE06 single point with band energies (22 atoms, 30 k-points, bands at 6 k-points, spin-polarised): 1.8 min on 16 vCPUs (Intel Xeon)."]}}